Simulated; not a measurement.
{"formula": "CsAcMo2O8", "space_group": "P-3m1", "property": "phonon spectrum", "method": {"name": "harmonic phonons by finite displacements in r²SCAN", "program": "The DFT code for the forces and phonopy 4.13 for the interpolation, with our own scripts for the force constants and sums", "known_error": "In our tests of r²SCAN on insulators without moments, the highest optical frequency at Γ, without any longitudinal shift, was typically 1.3% from the measured one (91 crystals) and the entropy at 298 K 1.2% (62), with nine in ten within about 6 and 4%, but one soft polar mode was 30% too low."}, "notes": ["The force constants are from frozen waves at 4 distinct wavevectors, on a superlattice that is at least 12 Å across.", "The LO–TO splitting is from Born charges and ε∞ found by perturbation theory with r²SCAN.", "The optical frequencies at Γ are without the shift of the longitudinal modes.", "The sums over the modes are given whether or not the crystal survives to each temperature, and leave out anharmonicity and thermal expansion.", "An instability between the calculated wavevectors could be missed, as could a weak one to a uniform strain.", "The Debye temperature is that of a Debye spectrum with the same mean frequency, and can lie far from the usual one, which rests on the sound waves.", "The dispersion's lines are in the reciprocal axes of the conventional cell, and run from Γ up to the wave that doubles the primitive cell. A point with * is interpolated, which is least sure for the lowest branches, and can make a real mode imaginary. At ζ = 0 the longitudinal modes have their shift for that direction.", "The vibrations are calculated without spin–orbit coupling, which can shift them with such heavy atoms.", "The remaining notes are on the crystal's structure and ground state.", "In a wide-gap oxide of Ti, V, Nb, Ta, Mo or W, the gap in r²SCAN is typically 0 to 15% below the measured edge of absorption, by our tests."], "caution": "Some of these results are doubtful; see the notes after them.", "structure": {"cell": {"a": 6.225, "c": 8.456}, "sites": [["Cs", "1a", 0, 0, 0], ["Ac", "1b", 0, 0, 0.5], ["Mo", "2d", "1/3", "2/3", 0.2424], ["O", "2d", "1/3", "2/3", 0.0388], ["O", "6i", 0.1772, 0.8228, 0.3121]], "relaxed_in": "r²SCAN", "starting_structure": "a calculated one from the Alexandria database"}, "values": {"has_imaginary_modes": null, "highest_frequency_cm-1": 967, "optical_frequencies_at_gamma_cm-1": [29, 29, 44, 56, 59, 59, 79, 79, 81, 124, 124, 130, 131, 131, 158, 294, 294, 306, 306, 321, 326, 326, 336, 340, 340, 782, 782, 793, 793, 868, 932, 957, 958], "highest_longitudinal_frequency_at_gamma_cm-1": 967, "frequencies_at_zone_boundary_cm-1": {"L": [9, 22, 42, 43, 47, 64, 69, 71, 93, 96, 106, 108, 117, 123, 131, 133, 143, 150, 283, 291, 296, 303, 318, 321, 324, 339, 340, 355, 786, 793, 810, 877, 881, 928, 956, 958], "A": [12, 12, 23, 23, 35, 44, 55, 63, 63, 75, 86, 86, 108, 108, 134, 140, 140, 180, 293, 293, 306, 306, 331, 331, 334, 336, 336, 341, 782, 782, 792, 792, 923, 935, 957, 967], "M": [13, 21, 24, 33, 52, 60, 70, 82, 88, 96, 108, 109, 111, 120, 138, 139, 140, 155, 283, 290, 295, 299, 317, 326, 330, 331, 335, 361, 786, 794, 802, 881, 888, 933, 956, 956]}, "dispersion_cm-1": {"(ζ, 0, 0)": {"ζ = 0": [0, 0, 0, 29, 31, 43, 56, 59, 59, 79, 81, 82, 124, 124, 130, 131, 158, 170, 294, 296, 306, 306, 321, 326, 327, 336, 340, 340, 782, 793, 793, 868, 906, 932, 957, 958], "ζ = 1/4*": [15, 18, 31, 32, 45, 51, 69, 72, 77, 81, 93, 95, 114, 117, 130, 136, 154, 164, 289, 296, 299, 302, 320, 326, 328, 335, 337, 350, 784, 793, 798, 872, 898, 933, 957, 957], "ζ = 1/2": [13, 21, 24, 33, 52, 60, 70, 82, 88, 96, 108, 109, 111, 120, 138, 139, 140, 155, 283, 290, 295, 299, 317, 326, 330, 331, 335, 361, 786, 794, 802, 881, 888, 933, 956, 956]}, "(ζ, ζ, 0)": {"ζ = 0": [0, 0, 0, 29, 31, 43, 56, 59, 59, 79, 81, 82, 124, 124, 130, 131, 158, 170, 294, 296, 306, 306, 321, 326, 327, 336, 340, 340, 782, 793, 793, 868, 906, 932, 957, 958], "ζ = 1/3*": [13, 25, 25, 54, 54, 62, 82, 83, 83, 95, 106, 106, 119, 119, 139, 139, 142, 145, 284, 294, 295, 295, 318, 318, 322, 338, 338, 364, 792, 792, 801, 884, 884, 930, 956, 956], "ζ = 1/2": [13, 21, 24, 33, 52, 60, 70, 82, 88, 96, 108, 109, 111, 120, 138, 139, 140, 155, 283, 290, 295, 299, 317, 326, 330, 331, 335, 361, 786, 794, 802, 881, 888, 933, 956, 956]}, "(0, 0, ζ)": {"ζ = 0": [0, 0, 0, 29, 29, 43, 56, 59, 59, 79, 79, 88, 124, 124, 130, 131, 131, 181, 294, 294, 306, 306, 326, 326, 336, 340, 340, 340, 782, 782, 793, 793, 926, 932, 958, 967], "ζ = 1/4*": [12, 12, 23, 24, 24, 44, 55, 62, 62, 82, 82, 82, 116, 116, 132, 137, 137, 180, 293, 293, 306, 306, 328, 328, 335, 338, 338, 341, 782, 782, 792, 792, 924, 934, 958, 967], "ζ = 1/2": [12, 12, 23, 23, 35, 44, 55, 63, 63, 75, 86, 86, 108, 108, 134, 140, 140, 180, 293, 293, 306, 306, 331, 331, 334, 336, 336, 341, 782, 782, 792, 792, 923, 935, 957, 967]}}, "density_of_states": {"bin_width_cm-1": 50, "percent_of_modes": [13, 17, 17, 3, 0, 9, 17, 2, 0, 0, 0, 0, 0, 0, 0, 6, 3, 4, 4, 6]}, "mean_frequency_cm-1": 325, "mean_frequency_by_element_cm-1": {"Cs": 47, "Ac": 96, "Mo": 294, "O": 396}, "debye_temperature_of_the_mean_frequency_K": 623, "widest_gap_cm-1": 418, "branch_groups": [{"branches": 18, "range_cm-1": [0, 181], "kinetic_energy_percent": {"O": 47, "Mo": 20, "Cs": 17, "Ac": 16}}, {"branches": 4, "range_cm-1": [283, 306], "kinetic_energy_percent": {"O": 95}}, {"branches": 6, "range_cm-1": [316, 364], "kinetic_energy_percent": {"O": 82, "Mo": 17}}, {"branches": 6, "range_cm-1": [782, 935], "kinetic_energy_percent": {"O": 82, "Mo": 18}}, {"branches": 2, "range_cm-1": [956, 967], "kinetic_energy_percent": {"O": 93}}], "zero_point_energy_meV_per_atom": 60.4, "vibrational_free_energy_meV_per_atom": {"50 K": 59, "100 K": 54, "200 K": 34, "298 K": 6, "600 K": -116, "1000 K": -333}, "vibrational_entropy_J_per_K_mol_atoms": {"50 K": 6.5, "100 K": 13.4, "200 K": 23.6, "298 K": 30.9, "600 K": 45.8, "1000 K": 57.9}, "isochoric_heat_capacity_J_per_K_mol_atoms": {"50 K": 7.8, "100 K": 12.3, "200 K": 17.0, "298 K": 19.5, "600 K": 22.9, "1000 K": 24.1}, "isochoric_specific_heat_at_298_K_J_per_g_K": 0.344, "mean_on_site_force_constant_N_per_m": {"Cs": 24, "Ac": 179, "Mo": 992, "O": 244}, "rms_displacement_along_one_axis_at_298_K_Å": null, "rms_displacement_along_one_axis_at_0_K_Å": null, "rms_displacement_by_axis_at_298_K_Å": null}, "ground_state": {"method": "r²SCAN", "program": "dft", "energy_above_hull_meV_per_atom": 44, "magnetic_order": "none"}, "notes_on_the_results": {"notes": ["The mode of 9 cm⁻¹ at L is within the calculation's noise of zero, and so might be imaginary.", "The zone's boundary is listed only where a wave doubles the cell. The softest mode there has 71% of its kinetic energy on Cs and 23% on O, and moves the atoms mostly perpendicular to c. Cs moves furthest.", "A mode at Γ or on the zone's boundary is too soft, beside the calculation's noise, to be sure of its frequency or that it's real, so the displacements are unsettled and may be far off, and the sums at 50 to 200 K are less sure than the rest.", "The remaining notes are on the crystal's structure and ground state.", "The crystal lies 44 meV per atom above another structure of this formula, one built by analogy with a form of CsPrMo₂O₈, in space group Pccm."]}, "run_times": {"this_property": ["r²SCAN single point, 13 runs (12 atoms, 4×4×4 k-mesh): 30 s to 2.6 min each on 4 vCPUs (Intel Xeon), summing to 25 min.", "r²SCAN single point, 29 runs (24 atoms, 32 k-points): 27 to 79 s each on 16 vCPUs, summing to 28 min.", "r²SCAN DFPT permittivity and Born charges with their ground state (12 atoms, 36 k-points, 48-point k-mesh for the field's response in a reduced basis, 192-point k-mesh for the sum of the electric susceptibility): 2.5 min on 16 vCPUs (Intel Xeon).", "phonopy, phonon spectrum and thermal properties from given force constants (12 atoms): 2 s on 4 vCPUs (AMD EPYC).", "phonopy, phonon density of states from given force constants (12 atoms): 2 s on 4 vCPUs (AMD EPYC).", "phonopy, phonon dispersion from given force constants (12 atoms): 2 s on 4 vCPUs (AMD EPYC).", "Together these used 9.8 vCPU-hours."]}}